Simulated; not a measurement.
{"formula": "Y2W2O7", "space_group": "C2/m", "property": "lattice thermal conductivity", "of": {"temperature_K": 600}, "method": {"name": "the phonons' Boltzmann equation with three-phonon, four-phonon and isotope scattering but none by spins, and wave-like tunnelling between branches, on forces from r²SCAN+U", "program": "The DFT code, phono3py 4.13 and FourPhonon 1.3, with our own scripts for the force constants", "known_error": "Our test against measurement left out runs that failed such a check."}, "notes": ["The crystal is taken as perfectly ordered, and any mixing of its elements on one kind of site, as in a solid solution, would usually lower the conductivity, and greatly if their masses differ widely.", "An element's sites are numbered in the order in which the structure lists them.", "Wavevectors q are in the reciprocal axes of the conventional cell.", "The values leave out spin–orbit coupling.", "The remaining notes are on the crystal's structure and ground state.", "The gap in r²SCAN+U may be too narrow, but a U on Mo or W can also open a gap in a crystal that is really a metal.", "The magnetic orders were compared without spin–orbit coupling, which is strong on W, and can change which is lowest.", "r²SCAN+U can choose the wrong magnetic order, or give one to a crystal that really has none."], "caution": "Some of these results are doubtful; see the notes after them.", "values": {"conductivity_W_per_m_K": null}, "structure": {"cell": {"a": 12.416, "b": 7.274, "c": 7.307, "beta": 123.97}, "sites": [["Y", "2a", 0, 0, 0], ["Y", "2c", 0, 0, 0.5], ["Y", "4e", 0.25, 0.25, 0], ["W", "2b", 0, 0.5, 0], ["W", "2d", 0, 0.5, 0.5], ["W", "4f", 0.25, 0.25, 0.5], ["O", "4i", 0.1243, 0, 0.8749], ["O", "4i", 0.1628, 0, 0.3929], ["O", "4i", 0.4094, 0, 0.1522], ["O", "8j", 0.1199, 0.2929, 0.1621], ["O", "8j", 0.1309, 0.2753, 0.6039]], "relaxed_in": "r²SCAN+U (U = 3 eV on W)", "starting_structure": "a calculated one from the Alexandria database"}, "ground_state": {"method": "r²SCAN+U", "program": "dft", "energy_above_hull_meV_per_atom": 52, "magnetic_order": "antiferromagnetic", "kind_of_order_is_decided_in_this_method": false}, "notes_on_the_results": {"notes": ["The conductivity isn't settled, since the fitted force constants miss the cubic forces by 28.2%, where the limit is 25%. That is a failure of the fit, which in a magnet or a metal can come of the electrons changing their state as the atoms move.", "The solution itself came to 2.57 W/(m K), as a mean over directions. That and the figures below may be far off, and count as no values. The force constants were fitted to the forces in 36 randomly displaced supercells, with Born charges found by perturbation theory with PBEsol+U, on the crystal as relaxed in that, with a U of 6.2 eV on W.", "By direction, the solution came to 2.30 W/(m K) along a, 2.52 along b and 2.71 along c, and its principal values are 2.30, 2.52 and 2.89. The lowest lies along a.", "The forces are those of the antiferromagnetic state that was calculated, at 0 K. Its spins or orbitals then have less symmetry than the crystal, so the fit averages the force constants over their domains, and misses the harmonic forces by 2.8%. Heat that the spins carry is left out, and so is their scattering of phonons. That scattering would lower the lattice's part, above all where the spins are disordered. In our test at 300 K, MnF₂, MnO and MnTe, and NiO and Fe₂O₃ with a U, came out at 0.7 to 1.4 times their measured conductivities, but Cr₂O₃ at 3.4 times.", "The heat capacity is 3.11 MJ/(m³ K). In displacements as large as classical thermal motion's, the cubic forces are 21% of the harmonic ones. The strongest bonds set that figure, which says little of a loosely held atom. Over all the modes, most of which carry little heat, the phonons' widths are on average 7.6% of their frequencies. Four-phonon collisions make 11% of the scattering of those that carry the heat.", "Half of the heat is carried by phonons below 53 cm⁻¹, and nine tenths below 138, in a spectrum that reaches 775. Half is carried by free paths of over 33 nm, in modes that hold 0.24% of the heat capacity. Half is carried by phonons that are faster than 3.3 km/s, and half by those that live longer than 7.9 ps. These medians follow whichever modes still carry the heat, so more scattering can raise them.", "By frequency, in steps of 25 cm⁻¹ from zero, the shares of the heat are 10, 37, 30, 6, 4, 5, 2, 1 and 1%, with 5% above 225. By branch, counted from the lowest at each wavevector, the first 6 carry 26, 36, 21, 0, 1 and 1%, and the other 60 together 15%.", "These are the 8 modes with the largest shares of the heat on this mesh of 294 wavevectors, each with its number of equivalent wavevectors, its frequency, speed and lifetime, and their joint share: branch 2 at q = (0, 0, 1/7), ×2, 26 cm⁻¹, 3.3 km/s, 47 ps, 5.0%; branch 3 at q = (0, 0, 1/7), ×2, 54 cm⁻¹, 6.7 km/s, 11 ps, 4.9%; branch 2 at q = (1/3, 0, −1/7), ×2, 33 cm⁻¹, 3.5 km/s, 32 ps, 4.6%; branch 3 at q = (0, 1/7, 0), ×2, 41 cm⁻¹, 6.2 km/s, 14 ps, 4.1%; branch 2 at q = (1/3, 1/7, −1/7), ×4, 40 cm⁻¹, 3.3 km/s, 21 ps, 4.1%; branch 1 at q = (0, 0, 1/7), ×2, 25 cm⁻¹, 3.1 km/s, 41 ps, 3.9%; branch 1 at q = (0, 1/7, 0), ×2, 22 cm⁻¹, 3.3 km/s, 44 ps, 3.7%; branch 3 at q = (0, 1/7, 1/7), ×4, 66 cm⁻¹, 6.2 km/s, 6.1 ps, 3.7%. The modes nearest Γ also stand for the longer waves that the mesh misses, so their shares, and those of the lowest frequencies, depend on the mesh.", "It would be 10% higher without four-phonon scattering, the same with one isotope of each element, and the same by relaxation times. Tunnelling between modes gives 26% of it, or 0.66 W/(m K), which is left out of the shares of the heat above. Our own correction for the longest sound waves, which phono3py's mesh samples poorly, gives 17% of the conductivity. In grains of 100 nm, whose walls scatter every phonon, it is 1.97 W/(m K), or 77% as much. That includes 0.66 W/(m K) of tunnelling, which was calculated again with the walls' scattering added to the modes' widths. Of the heat in those grains, tunnelling aside, half is carried below 60 cm⁻¹ and nine tenths below 155, and the lowest three branches carry 75%. With tunnelling, the conductivity within such a grain is 1.82 W/(m K) along a, 1.97 along b and 2.00 along c. Tunnelling isn't calculated again for the mean values without four-phonon scattering and with one isotope of each element, but is held at 0.66 W/(m K).", "By the fitted force constants, the lowest optical mode at Γ is 81 cm⁻¹, with 97% of its kinetic energy on Y (50% on Y3 and 47% on Y1); and the lowest mode of the waves that double the cell, at q = (0, 0, 1/2), is 71 cm⁻¹, moving the atoms mostly along a, with 57% of its kinetic energy on Y (44% on Y3 and 12% on Y1), 33% on W (33% on W1) and 10% on O. A mode can be low because its atoms are heavy, so these shares needn't show which atom is held most loosely.", "At 600 K its phonons are strongly damped. Heat then also shifts their frequencies, which is left out, and can change the value by a third or more.", "A separate calculation of its harmonic spectrum, by frozen waves, found no imaginary mode at its own wavevectors.", "The remaining notes are on the crystal's structure and ground state.", "Another structure of this formula, one from the Materials Project in space group I4_1/a, lies 5 meV per atom below the crystal.", "The lowest calculated mixture of competing phases rests on the fitted energy of W, with which that metal's compounds are usually off by 0.1 eV for each of its atoms, and seldom by over 0.3. Alloys and other metal-rich compounds of W are left out in r²SCAN+U, and one of them might lower the mixture.", "The magnetic order is undecided, since the lowest states are too close to rank with confidence.", "In its magnetic order, a distortion shifts atoms by up to 0.05 Å, which is averaged out in the structure that is given.", "The ground state's band edges weren't searched for again with spin–orbit coupling, so its gap with that may be too wide."]}, "run_times": {"this_property": ["Drawing of randomly displaced supercells: 3 s on 4 vCPUs (Intel Xeon).", "r²SCAN+U single point, 18 runs (spin-polarised): from 2.0 min (132 atoms, 2×2×2 k-mesh) to 17 min (220 atoms, 3 k-points) on 16 vCPUs, summing to 93 min.", "r²SCAN+U single point, 18 runs (spin-polarised): from 7 s (132 atoms, 2×2×2 k-mesh) to 15 s (220 atoms, 8 k-points) on one H100 GPU, summing to 3.1 min.", "r²SCAN+U single point, 4 runs (132 atoms, 6 k-points, spin-polarised): 4.5 to 13 min each on 4 vCPUs (Intel Xeon), summing to 36 min.", "PBEsol+U single point, 2 runs (44 atoms, 24 k-points, spin-polarised): 19 to 34 s each on 16 vCPUs (AMD EPYC).", "PBEsol+U search for the lowest filling of the orbitals (44 atoms, 4 k-points, spin-polarised, light settings): 98 s on 4 vCPUs (AMD EPYC).", "PBEsol+U relaxation, 2 runs (44 atoms, spin-polarised): 54 s (72 k-points, 2 steps) and 1.7 min (24 k-points, 11 steps) on 16 vCPUs (AMD EPYC).", "PBEsol+U single point with band energies, 2 runs (44 atoms, 72 k-points, spin-polarised): 73 s (bands at 20 k-points) and 94 s (bands at 53 k-points) on 16 vCPUs (AMD EPYC).", "PBEsol+U DFPT permittivity and Born charges with their ground state (44 atoms, 30 k-points, further k-points of its own for the field's response, spin-polarised): 11 s on one H100 GPU.", "phono3py and FourPhonon, phonon Boltzmann transport with three-phonon scattering and randomly sampled four-phonon processes, after a fit of force constants to given forces (22 atoms, 294 three-phonon q-points): 8.7 min on 16 vCPUs (AMD EPYC).", "Together these used 31 vCPU-hours and 3.3 min of an H100."]}}